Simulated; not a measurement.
{"series": "ZrO2 with 2 La on cation sites, 2 X on cation sites and 2 anion vacancies, in a cell of 32 formula units, stress-free", "what_changes": "the element X", "about": "These values are gathered from the members' own records, and the series may have further members that aren't given here. A pair of members is compared in the methods that have both. The methods disagree on it if two put it in opposite orders, each by more than any stated margin, and it's otherwise too close to tell if one is within that margin. Signs are counted likewise. A percentage is null where the mean size is within the margin. Agreement between methods doesn't show that they're right.", "quantities": [{"quantity": "the monoclinic (P2₁/c) phase's energy over the polar phase's, in meV per formula unit", "methods_and_checks": ["DFT, from structures that the learned potential PET-MAD proposed. Each semilocal functional has its own relaxations, and any other method is a single point on those of r²SCAN+rVV10. The nearest checks against measurements follow, for r²SCAN+rVV10. The tetragonal phase's energy over the monoclinic's at 0 K, against the heats of that change in hot HfO2 and ZrO2: 28% too high on 2 values (mark 30%); the change is 98% off. This missed our marks. Whether the dopants with which one lab found a high remanent polarisation (Y, La, Sr, Ba, Nd, Sm and Er) favour polar over monoclinic HfO2, at 6.25%, more than those with a low one (Al, Ga, In, Mg, Co and Ni): 42 of 42 pairs go the right way. This met our marks. The order within either group wasn't tested. Which way HfO2's phases move with more Y, Sr, Ba, Mg or Ce, against experiment: 5 of 6 go the right way. This met our marks. The wrong one is Mg's."], "members": [{"member": "Al", "note": "The polar phase isn't kept in LDA. Its own record lists a doubt. The cell that is listed as the polar phase is strongly distorted, and lies 28% of the way to the tetragonal phase.", "r²SCAN+rVV10": -15.9, "r²SCAN": -25.1, "PBEsol": -28.5, "HSE06": -32.2}, {"member": "Y", "note": "The polar phase isn't kept in LDA. Its own record lists a doubt. The cell that is listed as the polar phase is strongly distorted, and lies 29% of the way to the tetragonal phase.", "r²SCAN+rVV10": -3.6, "r²SCAN": -16.6, "PBEsol": -17.3, "HSE06": -26.7}, {"member": "Gd", "note": "The polar phase isn't kept in LDA. Its own record lists a doubt. The cell that is listed as the polar phase is strongly distorted, and lies 30% of the way to the tetragonal phase.", "r²SCAN+rVV10": -0.5, "r²SCAN": -13.7, "PBEsol": -14.3, "HSE06": -23.6}, {"member": "Ga", "note": "The polar phase isn't kept in LDA. Its own record lists a doubt. The cell that is listed as the polar phase is strongly distorted, and lies 38% of the way to the tetragonal phase.", "r²SCAN+rVV10": -10.7, "r²SCAN": -22.6, "PBEsol": -24.5, "HSE06": -34.2}, {"member": "Sc", "note": "Its own record lists a doubt. Of two searches for the stress-free polar phase, before any neutral vacancy was added, the less distorted cell was kept, which lay 11% of the way to another phase or variant. The other, at 34%, was 7 meV per formula unit lower in r²SCAN+rVV10.", "r²SCAN+rVV10": -17.9, "r²SCAN": -30.8, "PBEsol": -32.2, "LDA": -20.0, "HSE06": -41.8}], "agreement": {"margin": 2.0, "all methods": {"on_each_member's_sign": {"agree": 4, "disagree": 0, "too_close_to_tell": 1}, "on_each_pair's_order": {"agree": 8, "disagree": 0, "too_close_to_tell": 2}}, "r²SCAN against r²SCAN+rVV10": {"on_each_member's_sign": {"agree": 4, "disagree": 0, "too_close_to_tell": 1}, "on_each_pair's_order": {"agree": 9, "disagree": 0, "too_close_to_tell": 1}, "mean_difference": -12.0, "mean_absolute_difference_as_percent_of_the_mean_size": 123.9, "mean_absolute_difference_in_changes_between_members_as_percent_of_their_mean_size": 19.3}, "PBEsol against r²SCAN+rVV10": {"on_each_member's_sign": {"agree": 4, "disagree": 0, "too_close_to_tell": 1}, "on_each_pair's_order": {"agree": 9, "disagree": 0, "too_close_to_tell": 1}, "mean_difference": -13.6, "mean_absolute_difference_as_percent_of_the_mean_size": 140.3, "mean_absolute_difference_in_changes_between_members_as_percent_of_their_mean_size": 7.4}, "HSE06 against r²SCAN+rVV10": {"on_each_member's_sign": {"agree": 4, "disagree": 0, "too_close_to_tell": 1}, "on_each_pair's_order": {"agree": 8, "disagree": 0, "too_close_to_tell": 2}, "mean_difference": -22.0, "mean_absolute_difference_as_percent_of_the_mean_size": 226.1, "mean_absolute_difference_in_changes_between_members_as_percent_of_their_mean_size": 33.1}}}, {"quantity": "the tetragonal (P4₂/nmc) phase's energy over the polar phase's, in meV per formula unit", "methods_and_checks": ["DFT, from structures that the learned potential PET-MAD proposed. Each semilocal functional has its own relaxations, and any other method is a single point on those of r²SCAN+rVV10. The nearest checks against measurements follow, for r²SCAN+rVV10. The tetragonal phase's energy over the monoclinic's at 0 K, against the heats of that change in hot HfO2 and ZrO2: 28% too high on 2 values (mark 30%); the change is 98% off. This missed our marks. Whether the dopants with which one lab found a high remanent polarisation (Y, La, Sr, Ba, Nd, Sm and Er) favour polar over monoclinic HfO2, at 6.25%, more than those with a low one (Al, Ga, In, Mg, Co and Ni): 42 of 42 pairs go the right way. This met our marks. The order within either group wasn't tested. Which way HfO2's phases move with more Y, Sr, Ba, Mg or Ce, against experiment: 5 of 6 go the right way. This met our marks. The wrong one is Mg's."], "members": [{"member": "Al", "note": "The polar phase isn't kept in LDA. Its own record lists a doubt. The cell that is listed as the polar phase is strongly distorted, and lies 28% of the way to the tetragonal phase. The cell that is listed as tetragonal is so only on average. It has distorted with the cell's own period, and only 38% of the Hf and Zr that could have eight bonds keep them. An undistorted tetragonal phase would lie higher.", "r²SCAN+rVV10": -57.0, "r²SCAN": -50.1, "PBEsol": -48.2, "HSE06": -45.7}, {"member": "Y", "note": "The polar phase isn't kept in LDA. Its own record lists a doubt. The cell that is listed as the polar phase is strongly distorted, and lies 29% of the way to the tetragonal phase.", "r²SCAN+rVV10": -32.1, "r²SCAN": -25.2, "PBEsol": -31.7, "HSE06": -25.6}, {"member": "Gd", "note": "The polar phase isn't kept in LDA. Its own record lists a doubt. The cell that is listed as the polar phase is strongly distorted, and lies 30% of the way to the tetragonal phase.", "r²SCAN+rVV10": -33.7, "r²SCAN": -26.8, "PBEsol": -33.0, "HSE06": -27.3}, {"member": "Ga", "note": "The polar phase isn't kept in LDA. Its own record lists a doubt. The cell that is listed as the polar phase is strongly distorted, and lies 38% of the way to the tetragonal phase.", "r²SCAN+rVV10": -34.0, "r²SCAN": -30.0, "PBEsol": -34.3, "HSE06": -30.9}, {"member": "Sc", "note": "Its own record lists a doubt. Of two searches for the stress-free polar phase, before any neutral vacancy was added, the less distorted cell was kept, which lay 11% of the way to another phase or variant. The other, at 34%, was 7 meV per formula unit lower in r²SCAN+rVV10. The cell that is listed as tetragonal is so only on average. It has distorted with the cell's own period, and only 62% of the Hf and Zr that could have eight bonds keep them. An undistorted tetragonal phase would lie higher.", "r²SCAN+rVV10": -27.2, "r²SCAN": -20.4, "PBEsol": -25.4, "LDA": -39.2, "HSE06": -18.9}], "agreement": {"margin": 2.0, "all methods": {"on_each_member's_sign": {"agree": 5, "disagree": 0}, "on_each_pair's_order": {"agree": 7, "disagree": 0, "too_close_to_tell": 3}}, "r²SCAN against r²SCAN+rVV10": {"on_each_member's_sign": {"agree": 5, "disagree": 0}, "on_each_pair's_order": {"agree": 7, "disagree": 0, "too_close_to_tell": 3}, "mean_difference": 6.3, "mean_absolute_difference_as_percent_of_the_mean_size": 17.1, "mean_absolute_difference_in_changes_between_members_as_percent_of_their_mean_size": 9.6}, "PBEsol against r²SCAN+rVV10": {"on_each_member's_sign": {"agree": 5, "disagree": 0}, "on_each_pair's_order": {"agree": 7, "disagree": 0, "too_close_to_tell": 3}, "mean_difference": 2.28, "mean_absolute_difference_as_percent_of_the_mean_size": 6.5, "mean_absolute_difference_in_changes_between_members_as_percent_of_their_mean_size": 31.9}, "HSE06 against r²SCAN+rVV10": {"on_each_member's_sign": {"agree": 5, "disagree": 0}, "on_each_pair's_order": {"agree": 7, "disagree": 0, "too_close_to_tell": 3}, "mean_difference": 7.12, "mean_absolute_difference_as_percent_of_the_mean_size": 19.3, "mean_absolute_difference_in_changes_between_members_as_percent_of_their_mean_size": 29.8}}}, {"quantity": "the polar phase's gap, in eV", "methods_and_checks": ["DFT, from structures that the learned potential PET-MAD proposed. Each semilocal functional has its own relaxations, and any other method is a single point on those of r²SCAN+rVV10. The gap counts a defect's level. The nearest checks against measurements follow. The HSE06 gap, against a film of Hf0.5Zr0.5O2: 6% too high on 1 value (mark 10%). This met our marks."], "members": [{"member": "Al", "note": "The polar phase isn't kept in LDA. Its own record lists a doubt. The cell that is listed as the polar phase is strongly distorted, and lies 28% of the way to the tetragonal phase.", "r²SCAN+rVV10": 4.09, "r²SCAN": 4.16, "PBEsol": 3.65, "HSE06": 5.2}, {"member": "Y", "note": "The polar phase isn't kept in LDA. Its own record lists a doubt. The cell that is listed as the polar phase is strongly distorted, and lies 29% of the way to the tetragonal phase.", "r²SCAN+rVV10": 4.09, "r²SCAN": 4.1, "PBEsol": 3.62, "HSE06": 5.18}, {"member": "Gd", "note": "The polar phase isn't kept in LDA. Its own record lists a doubt. The cell that is listed as the polar phase is strongly distorted, and lies 30% of the way to the tetragonal phase.", "r²SCAN+rVV10": 4.1, "r²SCAN": 4.11, "PBEsol": 3.63, "HSE06": 5.2}, {"member": "Ga", "note": "The polar phase isn't kept in LDA. Its own record lists a doubt. The cell that is listed as the polar phase is strongly distorted, and lies 38% of the way to the tetragonal phase.", "r²SCAN+rVV10": 3.98, "r²SCAN": 4.03, "PBEsol": 3.54, "HSE06": 5.1}, {"member": "Sc", "note": "Its own record lists a doubt. Of two searches for the stress-free polar phase, before any neutral vacancy was added, the less distorted cell was kept, which lay 11% of the way to another phase or variant. The other, at 34%, was 7 meV per formula unit lower in r²SCAN+rVV10.", "r²SCAN+rVV10": 3.82, "r²SCAN": 3.88, "PBEsol": 3.4, "LDA": 3.37, "HSE06": 4.91}], "agreement": {"margin": 0.03, "all methods": {"on_each_member's_sign": {"agree": 5, "disagree": 0}, "on_each_pair's_order": {"agree": 7, "disagree": 0, "too_close_to_tell": 3}}, "r²SCAN against r²SCAN+rVV10": {"on_each_member's_sign": {"agree": 5, "disagree": 0}, "on_each_pair's_order": {"agree": 7, "disagree": 0, "too_close_to_tell": 3}, "mean_difference": 0.04, "mean_absolute_difference_as_percent_of_the_mean_size": 1.0, "mean_absolute_difference_in_changes_between_members_as_percent_of_their_mean_size": 25.4}, "PBEsol against r²SCAN+rVV10": {"on_each_member's_sign": {"agree": 5, "disagree": 0}, "on_each_pair's_order": {"agree": 7, "disagree": 0, "too_close_to_tell": 3}, "mean_difference": -0.448, "mean_absolute_difference_as_percent_of_the_mean_size": 11.2, "mean_absolute_difference_in_changes_between_members_as_percent_of_their_mean_size": 19.4}, "HSE06 against r²SCAN+rVV10": {"on_each_member's_sign": {"agree": 5, "disagree": 0}, "on_each_pair's_order": {"agree": 7, "disagree": 0, "too_close_to_tell": 3}, "mean_difference": 1.1, "mean_absolute_difference_as_percent_of_the_mean_size": 27.4, "mean_absolute_difference_in_changes_between_members_as_percent_of_their_mean_size": 11.9}}}]}